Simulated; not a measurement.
{"material": "amorphous Hf₅₄Sc₄₆ oxide", "nominal_atomic_percent": {"Hf": 19.49, "O": 63.9, "Sc": 16.61}, "how_its_cells_were_made": "The learned potential PET-MAD-S 1.6 cooled 6 melts of about 97 atoms (starting temperature 4100 to 4500 K) at 89 to 290 K/ps, with its pressure corrected to DFT's, to 45% of their starting temperature, and then to 300 K in a few ps. VASP, in r²SCAN+rVV10 without spin, then relaxed each glass's atoms and volume at 0 K. Springs kept the hot anions from pairing. So fast a quench leaves more disorder than a real glass has, and the composition may really crystallise or unmix.", "cell": "Number 2 of 6. One cell's values scatter about the glass's.", "atoms_in_the_cell": {"Hf": 19, "O": 62, "Sc": 16}, "structure": {"method": "A learned potential's quench, last relaxed in r²SCAN+rVV10 by our DFT code.", "cubic_cell_side_angstrom": 10.695, "positions_angstrom": {"Hf": [[5.88, 2.66, 8.99], [0.17, 4.05, 4.13], [8.66, 6.44, 1.67], [6.45, 8.06, 10.25], [5.61, 7.37, 7.2], [1.49, 0.24, 0.38], [5.55, 6.91, 3.98], [8.24, 9.57, 5.39], [0.51, 6.21, 9.64], [9.27, 0.76, 8.9], [3.19, 7.75, 1.3], [2.54, 3.09, 10.68], [10.32, 3.63, 1.01], [0.49, 7.85, 4.24], [9.96, 0.68, 3.11], [2.46, 5.61, 6.59], [8.12, 2.26, 6.34], [2.94, 2.19, 7.74], [6.5, 9.65, 2.37]], "O": [[4.81, 7.03, 0.11], [2.0, 3.86, 7.48], [5.2, 8.83, 8.65], [4.57, 5.23, 4.63], [0.94, 2.08, 1.02], [4.36, 2.61, 6.26], [9.85, 7.76, 9.97], [7.12, 6.94, 8.58], [9.85, 1.9, 7.38], [8.94, 0.93, 4.97], [1.78, 6.81, 0.35], [4.77, 8.06, 5.54], [10.55, 10.41, 10.05], [4.75, 0.88, 8.37], [6.37, 4.17, 10.1], [9.43, 4.83, 2.63], [1.88, 1.13, 6.47], [4.39, 5.73, 7.27], [9.97, 9.64, 4.22], [1.19, 4.23, 2.39], [1.39, 9.38, 5.38], [10.57, 5.91, 4.8], [9.48, 5.25, 0.07], [9.11, 2.48, 2.51], [4.21, 6.21, 2.43], [3.4, 1.25, 0.87], [9.06, 3.84, 5.26], [0.38, 10.24, 1.89], [7.15, 8.64, 4.01], [6.78, 6.14, 5.78], [9.43, 5.91, 8.0], [9.33, 7.83, 5.95], [2.88, 9.46, 0.18], [5.63, 9.66, 0.56], [3.89, 3.95, 1.21], [6.58, 3.42, 1.91], [9.53, 10.04, 7.29], [8.41, 0.01, 1.81], [7.04, 3.81, 7.55], [3.97, 3.28, 9.25], [10.05, 7.68, 2.33], [9.06, 2.29, 10.45], [7.72, 8.35, 1.26], [2.21, 6.97, 5.11], [1.51, 6.58, 8.0], [4.0, 2.71, 3.55], [6.67, 3.02, 4.92], [2.02, 4.1, 4.89], [6.11, 0.86, 2.86], [2.08, 1.39, 9.41], [7.02, 5.9, 2.88], [7.22, 6.24, 0.24], [3.73, 0.25, 4.58], [7.15, 8.77, 6.89], [7.43, 1.41, 8.25], [0.62, 1.81, 4.16], [2.08, 8.28, 2.93], [4.8, 8.59, 2.89], [5.96, 1.53, 0.01], [6.75, 0.46, 5.98], [1.0, 4.26, 10.23], [7.87, 9.68, 9.35]], "Sc": [[9.62, 9.16, 0.81], [5.54, 4.36, 6.1], [8.93, 5.87, 6.07], [8.93, 8.17, 8.1], [3.2, 4.6, 3.2], [4.87, 2.2, 1.84], [5.38, 1.37, 4.79], [5.57, 5.28, 0.98], [7.92, 5.2, 9.28], [7.71, 3.94, 3.44], [6.39, 10.36, 7.87], [0.21, 0.22, 5.98], [7.67, 1.8, 1.13], [3.2, 8.99, 4.57], [4.37, 0.01, 10.18], [2.56, 1.93, 4.74]]}}, "density": {"method": "The volume that VASP's r²SCAN+rVV10 gave after the learned potential's quench.", "known_error": "It was 4% from the measured density (root mean square) in 45 oxide glasses and dense films.", "g_per_cm3": 6.93}, "thermal_conductivity": {"method": "Calculated by the harmonic theory of Allen and Feldman, in r²SCAN+rVV10 without spin, by our plane-wave PAW DFT code. That relaxed the cell's atoms again at its volume, to 0.003 eV/Å, and found its force constants by perturbation theory, at 500 eV and Γ. They were interpolated to 4×4×4 wavevectors, with the long-ranged forces of the Born charges. A mode's diffusivity sums its couplings to the others by the heat flux, and we gave that sum's delta function a Gaussian's standard deviation of 1.2 meV, which is four spacings of the lower half of the modes. The modes have Bose–Einstein statistics, and the structure is frozen at every temperature. Anharmonicity, the long free paths of sound waves, any electrons' heat and a film's interfaces are left out.", "known_error": "It usually reads low, and it failed its check on films. For about 55 bulk oxide glasses at room temperature, it gave a median 0.8 of the measured value, and 0.65 to 1.1 for eight in ten. About a quarter of those were measured as diffusivities, which we multiplied by our own heat capacities. For 19 oxide and nitride films the median was 0.8 too, but that range was 0.5 to 1.6, and it predicted the changes between one laboratory's films no better than assuming none. In–Zn and In–Ga–Zn oxides read 0.45 to 0.75, and no oxide of Hf or Zr could be checked. Other temperatures are nearly unchecked, and the cold values can be much lower still, as Si₃N₄'s was at 100 K.", "at_300_k_w_per_m_k": 0.834, "along_x_y_and_z_at_300_k_w_per_m_k": [0.835, 0.88, 0.786], "by_temperature_w_per_m_k": {"100 K": 0.378, "150 K": 0.548, "200 K": 0.677, "250 K": 0.769, "300 K": 0.834, "400 K": 0.914, "500 K": 0.959, "600 K": 0.985}}, "dielectric_response": {"method": "Perturbation theory in r²SCAN+rVV10 by our DFT code, on a shifted 2×2×2 mesh, with the ions' part from the harmonic modes at Γ. One soft mode can dominate that part in a cell.", "known_error": "These weren't themselves checked against measurements. In 356 oxide cells both constants were a median 2% above those of a method in VASP, whose static constant erred by about 25% against measured oxides. That one was 1.6 to 1.8 times too high for five of nine films with much La or Zr, and only 0.4 to 0.6 of the four highest measured constants, those of Nb₂O₅, SrTa₂O₆, LaLuO₃ and a bismuth borate.", "electronic_dielectric_constant": 4.24, "static_dielectric_constant": 17.8, "mean_born_charges_e": {"Hf": 4.98, "O": -2.49, "Sc": 3.73}}, "notes_on_the_results": {"remarks": ["2 of the 6 melts showed Bragg peaks at first, and ended amorphous only when cooled again, faster."]}, "run_times": ["r²SCAN+rVV10 relaxation, perturbation theory with a field and Allen–Feldman sums in our DFT code (97 atoms): 703 s on 16 vCPUs (AMD EPYC)."]}